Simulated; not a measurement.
{"formula": "Cu2MoO4", "space_group": "Fddd", "property": "point defect", "of": {"defect": "interstitial Cu"}, "method": {"name": "r²SCAN supercell at one k-point, searched from several starting structures in PBEsol, corrected for its size, and set against HSE06's band edges", "program": "VASP 6.6.1, with our DFT code for the band edges and the permittivity, and pydefect 0.10.1 for the correction"}, "notes": ["Charges from +3 to −3 were calculated, in a supercell of 70 atoms whose images lie 9.9 Å apart. There, at one mean-value k-point, away from Γ, VASP relaxed 13 defect structures with PBEsol, and then, with r²SCAN, the best at each charge that the defect held. A relaxation stops, often at its first step in the second functional, once it is predicted to gain under 4 meV more in the first or 8 meV in the second, and that gain is counted. One that runs out of steps may have up to 50 meV left. The size correction (after Kumagai and Oba) uses a static permittivity of 7.4 to 9.7 by axis.", "Each charge's spin was chosen at a k-point that splits degenerate levels, and in PBEsol unless another came close there, so a higher one may be the true one. Only its likeliest places were calculated, so a lower one may have been missed. Only the nearest neighbours are listed, so longer bonds may be left out.", "The remaining notes are on the crystal's structure and ground state.", "r²SCAN binds monovalent Cu in oxides too weakly against divalent Cu and the metal, by about 0.1 eV for each Cu atom in our test against measurement. So it makes Cu₂O unstable against CuO and Cu, though the real one is stable.", "r²SCAN puts Cu's and Ag's filled d levels too high, so such a compound's gap is typically 0.8 to 1.5 eV too narrow, and can close."], "caution": "Some of these results are doubtful; see the notes after them.", "values": {"stable_charges": null, "transition_levels": null, "formation_energy_with_fermi_level_at_valence_band_top_eV": null, "formation_energy_with_fermi_level_in_mid_gap_eV": null}, "structure": {"origin_choice": 2, "cell": {"a": 8.917, "b": 9.26, "c": 9.949}, "sites": [["Cu", "16g", 0.125, 0.125, 0.4927], ["Mo", "8a", 0.125, 0.125, 0.125], ["O", "32h", -0.0133, 0.267, 0.4833]], "relaxed_in": "r²SCAN", "starting_structure": "a calculated one from the Open Quantum Materials Database"}, "ground_state": {"method": "r²SCAN", "program": "our DFT code", "energy_above_hull_meV_per_atom": 52, "magnetic_order": "none"}, "notes_on_the_results": {"notes": ["The band edges are HSE06's, by our DFT code, 2.5 eV apart. Aligned by the mean electrostatic potential, HSE06's valence-band top lies 0.66 eV below r²SCAN's, and its conduction-band bottom 0.26 eV above r²SCAN's, whose gap is 1.62 eV with the supercell's settings. Unless it is said below, a deep level stays put while those edges move, so its depth changes by that edge's shift.", "The defect's levels aren't settled, since at a charge of −1 and −3 the whole cell rearranged. Started from the same rearrangement, the perfect supercell gains nothing that matters in PBEsol, so the rearrangement is the defect's own, and reaches too far for this cell.", "The study goes on without counting those runs of the defect, so none of the numbers below is settled. That leaves no calculated state at a charge of −3, though one there may be stable. It may lie far lower, so any formation energy below may be far too high, and any charge beyond those that were calculated is a guess. As the Fermi level rises through the gap, the defect's charge goes from +1 to 0, then −1, then −2. (+1/0) lies 1.65 eV above the valence-band top and 0.89 eV below the conduction-band bottom: its electron traps itself on a single Mo (one with 4 O neighbours). That comes from the closed shell's own orbital, counted from the band edge, which avoids the self-interaction that spreads such a carrier. This level moves with that edge, so HSE06's shift is no part of its depth. (0/−1) isn't settled: it comes out 2.01 eV above the valence-band top and 0.53 eV below the conduction-band bottom, but would move towards the trapped electron's level by as much as that one is too deep. The crossing (+1/−1) doesn't depend on that, and lies 1.83 eV above the valence-band top. (−1/−2) lies 2.44 eV above the valence-band top and 0.10 eV below the conduction-band bottom. A missing state could only deepen the donor level.", "At a charge of +1, it has 3 O at 1.89 to 2.30 Å. At a charge of −1, it has 2 O at 2.03 to 2.15 Å and 3 Cu at 2.31 to 2.43 Å, and 2 O atoms have moved 0.7 to 0.8 Å away from it. At a charge of −2, with one unpaired electron and 83% of the atoms' spin on one Mo, it has 2 O at 1.96 to 2.23 Å and 2 Cu at 2.28 to 2.33 Å, and 2 O atoms have moved 0.7 to 0.9 Å away from it. At a charge of 0 the defect has the trapped electron. 55% of its orbital is on one Mo. The Mo's 4 bonds to O, of 1.76 to 1.80 Å, lengthen by 0.04 Å.", "Formation energy, not settled: 1.32 eV with the Fermi level in mid-gap (0.05 eV at the valence-band top and 1.07 eV at the conduction-band bottom), under the conditions of growth that favour the defect most, with a chemical potential, counted from the element at 0 K, of 0.00 eV for Cu, in equilibrium with elemental Cu. These energies put the crystal 52 meV per atom above its competing phases of other formulas, so it is taken as level with them, which narrows the chemical potentials' range or fixes them.", "At a charge of 0 the defect can capture a hole from the valence-band top, which frees 1.65 eV. Its luminescence isn't settled, since its levels aren't, so these numbers are only for information. The atoms then move, by 3.3 amu^½ Å in mass-weighted distance, and give 0.39 eV to phonons, so the emission peaks at 1.26 eV. Of that relaxation, 0.09 eV is the correction for the cell's size, mostly for the ions' polarisation beyond it. The motion and its forces are only those within the cell. By the forces that set off that motion, the phonons' mean energy is 59 meV, and so the Huang–Rhys factor is 6.5. That makes the band 0.36 eV wide at half its height in the cold, and 0.39 eV at 300 K. The two states' parabolas cross 1.0 eV up, which is the classical barrier to capture without light. Any error in HSE06's gap passes into these energies.", "At a charge of −1 and −3 at least one starting structure didn't settle, or rearranged the whole cell, and is left out. Where Cu has a partly filled d or f shell, its levels are less sure, since r²SCAN misplaces such a shell. That near the conduction-band bottom, and at so high a charge, (−1/−2) may not lie in the gap at all, given the error of the correction for the cell's size.", "These further numbers aren't settled. States at a charge of −1 and −3 aren't counted, since the whole cell rearranged. If they are counted, then by r²SCAN's own states, at +1, 0, −1, −2 and −3, without the trapped one, (+1/−1) lies 0.92 eV below the conduction-band bottom, and the uncounted state at a charge of −3 misses being stable by 0.50 eV.", "The remaining notes are on the crystal's structure and ground state.", "The crystal's relaxation moved far from the starting structure."], "on_the_method": {"known_error": "This sort of defect wasn't checked systematically, but donors' levels deeper than 0.1 eV were 0.4 eV from measured ones on average, and anion vacancies' 0.6 eV; formation energies were 0.5 eV off for Schottky and Frenkel pairs, nearly all in halides, and a like calculation of neutral oxygen vacancies was 0.8 eV off."}}, "run_times": {"this_property": ["Our DFT code, r²SCAN single point (14 atoms, 4×4×4 k-mesh): 17 s on 4 vCPUs (Intel Xeon Platinum 8259CL).", "Our DFT code, HSE06 single point with band energies (14 atoms, 4×4×4 k-mesh, bands at 2 k-points): 68 s on 16 vCPUs (AMD EPYC).", "Our DFT code, r²SCAN single point with band energies (14 atoms, 5×5×5 k-mesh, bands at 4 k-points): 36 s on 4 vCPUs (AMD EPYC 7R43).", "Our DFT code, r²SCAN DFPT Γ-point phonons, permittivity and Born charges with their ground state (14 atoms, 75 k-points, further k-points of its own for the field's response): 2.5 min on 4 vCPUs (Intel Xeon 6975P-C).", "pydefect, finite-size charge corrections, 24 runs: 2 to 4 s each on 4 vCPUs, summing to 60 s.", "Its runs, timed or not, include those on the perfect crystal, and any on an element, but not those behind its hull of competing phases."]}}